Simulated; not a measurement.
{"formula": "Cs2NaBiCl6", "space_group": "Fm-3m", "property": "an insulator's quasiparticle gap, as photoemission measures it", "method": {"name": "a repeat of G₀W₀, starting from the crystal as relaxed in r²SCAN+rVV10", "program": "VASP 6.6.1", "settings": {"start": "r²SCAN"}, "as_run": ["G₀W₀ was repeated only on a coarser k-mesh and with the smaller bases, with no estimate of the repeat's own error. The corrections for finer meshes and for the largest basis are our DFT code's in both results, and are unchecked."], "by_quantity": ["band gap, least direct gap: G₀W₀ from r²SCAN"], "the_first_calculation_in_general": "One step of many-body perturbation theory corrects a starting functional's band edges for screened exchange and correlation. Excitons, phonons and spin–orbit coupling, which usually lower absorption edges, are left out. Started from r²SCAN it averaged 0.1 eV above 24 simple solids' measured gaps, and started from HSE06 0.3, scattering by 0.2. From r²SCAN, shallow filled d levels left gaps too narrow, by 1.4 eV in CuCl and 0.5 in ZnO, probably partly because our basis is incomplete. Our DFT code calculates the quasiparticle levels. Our own scripts extrapolate them in plane waves and k-points, interpolate the corrections onto the crystal's denser bands, and for heavy atoms may estimate spin–orbit coupling from its effect in r²SCAN."}, "caution": "Some of these results are doubtful; see the notes after them.", "structure": {"cell": {"a": 10.767}, "sites": [["Cs", "8c", 0.25, 0.25, 0.25], ["Na", "4a", 0, 0, 0], ["Bi", "4b", 0.5, 0.5, 0.5], ["Cl", "24e", 0.2502, 0, 0]], "relaxed_in": "r²SCAN+rVV10", "starting_structure": "a measured one from the Crystallography Open Database"}, "values": {"band_gap_by_G₀W₀_from_r²SCAN_in_eV": 6.2, "least_direct_gap_by_G₀W₀_from_r²SCAN_in_eV": 6.41, "excess_of_the_least_direct_gap_over_the_band_gap_by_G₀W₀_from_r²SCAN_in_eV": 0.21}, "notes_on_the_results": {"notes": ["VASP repeated G₀W₀ from r²SCAN on the ground state's structure, with its own PAW files, on 8 k-points. A band edge lies off that mesh, so the two codes are taken to differ there as they do on it. VASP also repeated the runs that extrapolate the basis, up to a cutoff of 165 eV in the screening, on a coarse mesh. The corrections for finer meshes and higher cutoffs are our DFT code's.", "Band gap by G₀W₀: 6.20 eV with VASP's runs in place of those of our DFT code, against 6.16 from our DFT code alone. The least direct gap is 6.41 eV, against 6.37.", "G₀W₀ was repeated only on a coarser k-mesh and with the smaller bases, with no estimate of the repeat's own error. The corrections for finer meshes and for the largest basis are our DFT code's in both results, and are unchecked."]}, "run_times": {"this_calculation": ["VASP, G₀W₀@r²SCAN quasiparticle energies with their ground state, 3 runs (10 atoms): from 2.9 min (1 k-point, 752 bands, 100 eV screening cutoff) to 17 min (2×2×2 k-mesh, 752 bands, 100 eV screening cutoff) on 16 vCPUs, summing to 25 min.", "VASP, G₀W₀@r²SCAN quasiparticle energies with their ground state (10 atoms, 1 k-point, 1,560 bands, 165 eV screening cutoff): 9.0 min on 60 vCPUs (AMD EPYC).", "Together these used 16 vCPU-hours."]}}